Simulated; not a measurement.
{"step": "SiClF* → SiCl* + F*", "face": "Mo₅Si₃(110)", "about": "Part of a network of reactions for the thermal atomic layer deposition of Mo5Si3 on itself. The slab was cut from the crystal at rev-vdW-DF2's lattice (a = 9.661, c = 4.905 Å), and is 6.8 Å thick, with its lowest 39% of atoms held and Si outermost. In rev-vdW-DF2 it had the lowest surface energy of 18 endings of 3 low-index faces that aren't polar, each in its smallest cell, at chemical potentials midway between those of the film's equilibria with its two neighbouring solids. In rev-vdW-DF2's tests of this slab with Cl, CO and an adatom, a finer k-mesh than the energies' moved an energy of adsorption by up to 0.01 eV (0.7%), a wider cell (where the site was the same) by 0.010 eV (0.5%), and more held layers by 0.11 eV (5.8%), where the percentages are of those energies' mean size.", "method": "Plane-wave PAW DFT in our DFT code. rev-vdW-DF2 made the structures and vibrations, from starts that learned potentials proposed, and r²SCAN+rVV10, optB88-vdW and RPBE are single points on those structures. optB88-vdW is close kin to rev-vdW-DF2, so their agreement shows little, and RPBE has no dispersion, so it binds large fragments too weakly. A star marks what is adsorbed. Each fragment is alone in its cell on a clean face, where a film that grows is crowded and rough. Energies are electronic, with no zero-point energy unless they say so. The slab is Mo30Si24, with its lowest 21 atoms held, in a cell of 1.01 nm² by 22.5 Å, with a dipole correction. Its k-mesh is 2×2 shifted for structures and 3×3 for energies, which are extrapolated from a Gaussian smearing of 0.2 eV. Each energy had a search for lower electronic states. rev-vdW-DF2's also tested for a magnet, and the other methods have spin only where it found one. Wavenumbers are with the slab held still, so by the reduced mass the stretch of a bond to one of its atoms is too low, by up to about half where that atom is much the lighter. Reactants and products are each at their lowest found, and apart, from runs that aren't among those timed here. Atoms count as bonded within 1.22 times the sum of their covalent radii plus 0.1 Å, and hollows of different stacking aren't told apart.", "search": "The learned potential PET-MAD began 18 scans and 40 guesses with the bonds half made, and refined the lowest, which it also tried at 24 other places. Another learned potential climbed from 32 copies of the lowest tops. DFT tried 3 of the lowest paths, and a lower one may exist. Moves between sites and conformers are taken to be faster than the step. One calculator jumped between all these structures, which is the likely cause of any warning on its trajectory's energy.", "known_errors": ["Against 15 barriers of small molecules on Ru, Rh, Ir and NiAl, derived from measurements (three are those of functionals that match molecular beams, one of them RPBE), the mean absolute error was 0.41 eV (46% of the mean size) in rev-vdW-DF2, 0.50 (55%) in r²SCAN+rVV10, 0.35 (39%) in optB88-vdW and 0.16 (18%) in RPBE. On average rev-vdW-DF2 put the 7 from the gas 0.56 eV (77%) too low, the 5 splittings on the surface 0.29 eV (31%) too low and the 3 recombinations 0.28 eV (22%) too high. In rev-vdW-DF2, 29 differences between them of over 0.2 eV (0.87 on average) were 58% off, and 86% had the right sign. So rev-vdW-DF2 missed our pass mark (0.2 eV and 25%, with differences under 50% off and 85% right in sign). RPBE met it. Trends between faces are barely tested. No measured case had a halogen, a precursor or a large ligand, or was on Mo or a silicide.", "A random 162 steps were searched again on PET-MAD alone, about three times as hard and from another seed. In rev-vdW-DF2 its top was over 0.1 eV lower (about 14% of a typical barrier) in 24, and that much higher in 11. Only 10 of the lower ones were converged saddles that lead to the products, and those were at most 0.5 eV lower.", "As a test of the program alone, VASP made r²SCAN+rVV10 single points on the same structures for 1099 steps of smaller fragments without spin. Its barriers differed from our DFT code's by a mean 0.004 eV (0.6% of their mean size), and by at most 0.03."], "outcome": "The top is a saddle that was converged on DFT's forces, with a negative curvature along its mode. DFT relaxations from its two sides gave the structures before and after it. Those could stop at 0.05 eV/Å, so either may be a shelf and no true minimum.", "top_above_the_reactants_eV": {"rev-vdW-DF2": 0.85, "r²SCAN+rVV10": 0.94, "optB88-vdW": 0.87, "RPBE": 0.91, "range": "0.09 eV, 10% of their mean size (0.09 eV without RPBE)"}, "reaction_energy_eV": {"rev-vdW-DF2": 0.39, "r²SCAN+rVV10": 0.38, "optB88-vdW": 0.42, "RPBE": 0.35, "range": "0.07 eV, 18% of their mean size (0.04 eV without RPBE)", "signs": "agree"}, "rates": {"about": "By transition-state theory, at kT/h over the highest in free energy of the top and the two sides, with no tunnelling, diffusion or count of equivalent paths. Where two fragments meet, a constant is per site, and is to be multiplied by both coverages. The adsorbate's atoms vibrate harmonically on a rigid slab, with imaginary modes and those under 50 cm⁻¹ raised to that, which understates the entropy of what is loosely bound.", "°C": [200, 300, 400], "forward": {"rev-vdW-DF2_zero_point_change_to_the_top_eV": -0.02, "rev-vdW-DF2_prefactor_over_the_top_at_300_°C_per_s": "1.7e+12", "log10_rate_constant_per_s": {"rev-vdW-DF2": [3.3, 4.9, 6.0], "r²SCAN+rVV10": [2.4, 4.2, 5.4], "optB88-vdW": [3.2, 4.8, 5.9], "RPBE": [2.7, 4.4, 5.5], "range": [0.9, 0.7, 0.6], "range_without_RPBE": [0.9, 0.7, 0.6]}}, "backward": {"rev-vdW-DF2_zero_point_change_to_the_top_eV": -0.01, "rev-vdW-DF2_prefactor_over_the_top_at_300_°C_per_s": "1.5e+12", "log10_rate_constant_per_s": {"rev-vdW-DF2": [7.3, 8.2, 8.8], "r²SCAN+rVV10": [6.4, 7.4, 8.1], "optB88-vdW": [7.5, 8.3, 8.9], "RPBE": [6.2, 7.3, 8.0], "range": [1.3, 1.0, 0.9], "range_without_RPBE": [1.1, 0.9, 0.8]}}}, "in_rev-vdW-DF2": {"apart": {"SiClF*": "Si to 2 Mo", "F*": "F to 1 Si", "SiCl*": "Si to 2 Mo and 1 Si"}, "along_the_path": {"before": {"eV_against_the_top_on_the_structures_mesh": -0.81, "parting_F1–Si2_Å": 1.62, "bonded": "Si to 2 Mo"}, "top": {"eV_against_the_top_on_the_structures_mesh": 0.0, "parting_F1–Si2_Å": 2.51, "bonded": "F to 1 Si; Si to 2 Mo"}, "after": {"eV_against_the_top_on_the_structures_mesh": -0.05, "parting_F1–Si2_Å": 3.07, "bonded": "F to 1 Si; Si to 2 Mo and 1 Si"}}, "at_the_top": {"bonds_to_the_slab_Å": {"F1–Si(s)": [1.7], "Si2–Mo(s)": [2.4, 2.4]}, "own_bonds_Å": {"Si2–Cl3": 2.05}, "bader_charge_e": -0.81, "bader_charges_e": {"F1": -0.89, "Si2": 0.8, "Cl3": -0.72}, "work_function_eV": {"clean": 4.92, "with_it": 5.03}, "d_band_centre_of_the_bonded_atoms_when_clean_eV": -0.32, "largest_move_of_a_slab_atom_Å": 0.2, "wavenumbers_cm-1": "42i 64 94 147 158 219 269 484 593", "structure_Å": "F1 0.00 0.00 0.95; Si2 1.84 -1.71 1.00; Cl3 2.01 -1.86 3.04; Si(s) -0.11 0.10 -0.74; Mo(s) 2.81 -0.63 -0.91; Mo(s) 0.84 -2.75 -0.91"}}, "run_times": ["a search for a fragment's poses with the learned potential PET-MAD (57 atoms): 376 s on 16 vCPUs (AMD EPYC).", "a search for a step's saddles with the learned potential PET-MAD (57 atoms): 276 s on 16 vCPUs (AMD EPYC).", "rev-vdW-DF2 search for a saddle and its ends in our DFT code, with the learned potential PET-MAD choosing the steps, 2 runs (57 atoms): 347 s each on 16 vCPUs (AMD EPYC).", "rev-vdW-DF2 relaxation of a slab in our DFT code (54 atoms): 20 s on 16 vCPUs (AMD EPYC).", "rev-vdW-DF2 single point on a slab in our DFT code, with a search for lower electronic states, 3 runs (54 to 57 atoms): 14 to 167 s each on 16 vCPUs (AMD EPYC, Intel Xeon).", "r²SCAN+rVV10 single point on a slab in our DFT code, with a search for lower electronic states, 2 runs (54 to 57 atoms): 88 to 105 s each on 16 vCPUs (AMD EPYC, Intel Xeon).", "optB88-vdW single point on a slab in our DFT code, with a search for lower electronic states, 2 runs (54 to 57 atoms): 19 to 30 s each on 16 vCPUs (AMD EPYC, Intel Xeon).", "RPBE single point on a slab in our DFT code, with a search for lower electronic states, 2 runs (54 to 57 atoms): 16 to 49 s each on 16 vCPUs (AMD EPYC).", "searches for saddles and their ends with a learned potential, and not DFT (57 atoms): 18 s on one shared H100.", "rev-vdW-DF2 force constants of an adsorbate by finite differences in our DFT code (57 atoms): 194 s on 16 vCPUs (Intel Xeon)."]}